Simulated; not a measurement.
{"formula": "La2Ni3Rh", "space_group": "R-3m", "property": "orbital make-up of the electronic states", "method": {"name": "r²SCAN, with Löwdin's projections of the states", "program": "our DFT code", "known_error": "In our tests on 61 crystals, our DFT code and VASP agreed within 0.05 eV on a centre and 1 point on a share nine times in ten, but another choice of orbitals often changes a share by 10 to 60% of itself, and typically moves a centre by 0.1 eV, or by 0.3 for an early metal's d and 0.7 for a metal's p."}, "notes": ["Our DFT code projects the states on free atoms' orbitals, made orthogonal by Löwdin's method, and our own script averages over energy, so counts and shares are approximate.", "A shell's centre is the mean energy of the middle 80% of its filled states, over all its element's atoms, and its marks are the means around their 10% and 90% points. Its count includes its share of the bonds, so a formally empty shell has one too.", "Energies are from the Fermi level, and states are counted down to −12 eV, or −17 for La 5d. A shell may have gaps between its marks, so its centre is a mean and needn't be a level. Weight in a distant band can pull a mark far out, and the centre too.", "Densities of states are of both spins, and are converged to about 5%, except beside narrow peaks and in dips. Those at the Fermi level are averaged over about 0.1 eV, so beside a steep edge they take in its tail.", "The rest of the states lies in shells that aren't named, such as most elements' outer s, or in no orbital, as between the atoms. Most metals' empty p shells aren't projected on, so their neighbours' counts and shares take in part of that weight.", "The d shell of La is wide enough to take in part of the neighbours' states, so its weight in the filled states and at the Fermi level can be too high.", "The f shell of La is empty in the free atom, so its count is mixed in from other states, and its weight in the filled states and at the Fermi level depends much on the projection."], "values": {"filled_shells": {"La 5d": {"electrons_per_atom": 2.5, "centre_eV": -2.8, "lower_mark_eV": -4.9, "upper_mark_eV": -0.7}, "La 4f": {"electrons_per_atom": 0.3, "centre_eV": -1.96, "lower_mark_eV": -3.5, "upper_mark_eV": -0.6}, "Ni 3d": {"electrons_per_atom": 8.8, "centre_eV": -1.81, "lower_mark_eV": -3.0, "upper_mark_eV": -0.8}, "Rh 4d": {"electrons_per_atom": 8.3, "centre_eV": -2.69, "lower_mark_eV": -4.0, "upper_mark_eV": -1.0}}, "states_at_the_fermi_level_per_eV_per_atom": 0.67, "mean_states_per_eV_per_atom_in_ranges_from_the_fermi_level": {"−1.5 to 0 eV": 1.57, "−0.3 to 0 eV": 0.7, "0 to 0.3 eV": 0.65, "0 to 1.5 eV": 0.86}, "shares_at_the_fermi_level_percent": {"Ni 3d": 41, "La 5d": 23, "Rh 4d": 10, "La 4f": 3, "the rest": 24}, "states_at_the_fermi_level_per_eV_per_atom_of_its_element": {"La 5d": 0.45, "La 4f": 0.061, "Ni 3d": 0.55, "Rh 4d": 0.41}}, "structure": {"cell": {"a": 5.138, "c": 13.242}, "sites": [["La", "6c", 0, 0, 0.3774], ["Ni", "9d", 0.5, 0, 0.5], ["Rh", "3a", 0, 0, 0]], "relaxed_in": "r²SCAN", "starting_structure": "a calculated one from the Alexandria database"}, "ground_state": {"method": "r²SCAN", "program": "our DFT code", "energy_above_hull_meV_per_atom": 42, "magnetic_order": "none"}, "notes_on_the_results": {"notes": ["Within 1.5 eV of the Fermi level the density of states, per eV and atom and averaged over about 0.1 eV, is highest (3.62) at −1.25 eV. It stays above half of that from −2.68 to −0.88 eV, which reaches beyond those 1.5 eV. Within 1.5 eV of the Fermi level it is lowest (0.46) at +0.40 eV."]}, "run_times": {"this_property": ["Our DFT code, r²SCAN single point with density of states (6 atoms, 9×9×9 k-mesh, 16×16×16 k-mesh for the density of states): 12 s on 16 vCPUs (AMD EPYC)."]}}